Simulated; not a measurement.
{"formula": "LiAgV2O4F4", "space_group": "P2/c", "property": "band gap", "method": {"name": "HSE06, without phonons or spin–orbit coupling, but for the values that name the coupling", "program": "dft", "known_error": "In our tests on 25 oxides of early transition metals to which it gave 2 to 4 eV, HSE06 missed the measured gap, mostly an edge of absorption, by 0.4 eV on average, and was usually too wide."}, "notes": ["HSE06's band edges were sought on its k-mesh, at points where the ground state's bands lie at or near their edges, and where its own levels pointed to a narrower gap. So a place that symmetry doesn't fix is usually taken from those bands, and is only rough.", "Coordinates of k are in the reciprocal axes of the conventional cell."], "structure": {"cell": {"a": 9.859, "b": 5.718, "c": 4.856, "beta": 91.04}, "sites": [["Li", "2e", 0, 0.162, 0.25], ["Ag", "2f", 0.5, 0.1863, 0.25], ["V", "4g", 0.2477, 0.3312, 0.7483], ["O", "4g", 0.3255, 0.4057, 0.4394], ["O", "4g", 0.3514, 0.1404, 0.8755], ["F", "4g", 0.1147, 0.1408, 0.5987], ["F", "4g", 0.1237, 0.3753, 0.0502]], "relaxed_in": "r²SCAN", "starting_structure": "a measured one from the Crystallography Open Database"}, "values": {"band_gap_eV": 3.17, "gap_type": "indirect, but nearly direct", "valence_top_at": "near k = (0.06, 0.3, 0.08)", "conduction_bottom_at": "near k = (0.33, 0.5, −0.17)", "least_direct_gap_eV": 3.18, "least_direct_gap_at": "near k = (0.33, 0.5, −0.17)", "band_gap_with_spin_orbit_eV": 3.13}, "ground_state": {"method": "r²SCAN", "program": "dft", "energy_above_hull_meV_per_atom": 0, "band_gap_eV": 1.99, "magnetic_order": "none"}, "notes_on_the_results": {"notes": ["The gap with spin–orbit coupling is HSE06's, less the 0.04 eV that the coupling takes from the gap in r²SCAN on this structure."]}, "run_times": {"this_property": ["HSE06 single point with band energies (24 atoms, 36 k-points, bands at 8 k-points): 60 s on 16 vCPUs (AMD EPYC).", "r²SCAN+SOC single point with band energies (24 atoms, 36 k-points, with a search for the band edges over many further k-points): 20 s on 16 vCPUs (AMD EPYC).", "Together these used 21 vCPU-minutes.", "Of these, the runs added for a study of the band edges with spin–orbit coupling (methods run: r²SCAN+SOC) used 5.3 vCPU-minutes.", "A calculation may also rest on runs that weren't added for it."]}}